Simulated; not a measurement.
{"formula": "WMo", "space_group": "Cmme", "property": "plasma frequency and Fermi velocity", "method": {"name": "r²SCAN", "program": "The DFT code and BoltzTraP2 26.3.1", "known_error": "In our tests on 28 metals, its plasma frequencies missed the measured ones by 13% in the median and were mostly too high, most of all in the magnets Fe and FeSn, at 1.7 and 2.6 times the measured."}, "notes": ["BoltzTraP2 interpolated the bands from 556 irreducible k-points. The sums over the Fermi surface are at 300 K, without spin–orbit coupling. The plasma frequency is Drude's, unscreened. All electrons are taken to have one mean free path λ, which isn't calculated. Correlations that make electrons heavier are left out."], "structure": {"cell": {"a": 3.16, "b": 4.47, "c": 8.936}, "sites": [["W", "4g", 0, 0.25, 0.1255], ["Mo", "4g", 0, 0.25, 0.6246]], "relaxed_in": "r²SCAN", "starting_structure": "a calculated one from the Alexandria database"}, "values": {"plasma_frequency_eV": 7.65, "rms_fermi_velocity_1e5_m_per_s": 8.78, "resistivity_times_mean_free_path_1e-16_ohm_m2": 7.81, "lowest_plasma_frequency_eV": 7.31, "highest_plasma_frequency_eV": 7.95, "resistivity_times_mean_free_path_along_best_axis_1e-16_ohm_m2": 7.04, "resistivity_times_mean_free_path_along_worst_axis_1e-16_ohm_m2": 8.82}, "ground_state": {"method": "r²SCAN", "program": "dft", "energy_above_hull_meV_per_atom": 10, "magnetic_order": "none"}, "notes_on_the_results": {"notes": ["The plasma frequency is 7.95 eV along a, 7.69 along b and 7.31 along c, with a root mean square of 7.65. On their own k-mesh, these sums have 0.46 states per eV and atom at the Fermi level.", "The resistivity times λ is 7.04 × 10⁻¹⁶ Ω m² along a, 7.75 along b and 8.82 along c, with a harmonic mean of 7.81.", "The remaining notes are on the crystal's structure and ground state.", "The crystal lies 10 meV per atom above another structure of this formula, one from OQMD in space group Pm-3m."]}, "run_times": {"this_property": ["r²SCAN single point with band energies, 3 runs (4 atoms, 784 k-points): from 11 s (bands at 320 k-points) to 21 s (bands at 232 k-points) on 4 vCPUs (AMD EPYC), summing to 47 s.", "BoltzTraP2, band interpolation and Boltzmann transport, 2 runs (4 atoms): 28 s (8 bands, 232 irreducible k-points) and 29 s (9 bands, 556 irreducible k-points) on 4 vCPUs (AMD EPYC).", "Together these used 6.9 vCPU-minutes."]}}